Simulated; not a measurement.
{"formula": "Rb2HfO2(OH)2", "space_group": "C2/m", "property": "band gap", "method": {"name": "HSE06, without phonons or spin–orbit coupling, but for the values that name the coupling", "program": "dft", "known_error": "In our tests on crystals other than halides to which it gave 4 to 6 eV, HSE06 missed 14 measured band gaps by 0.4 eV on average, nearly always too narrow, and 28 edges of absorption by as much, either way."}, "notes": ["HSE06's band edges were sought on its k-mesh, at points where the ground state's bands lie at or near their edges, and where its own levels pointed to a narrower gap. So a place that symmetry doesn't fix is usually taken from those bands, and is only rough.", "The change that spin–orbit coupling makes to the gap is from HSE06 made self-consistent with it.", "Coordinates of k are in the reciprocal axes of the conventional cell."], "structure": {"cell": {"a": 13.521, "b": 6.183, "c": 3.179, "beta": 101.84}, "sites": [["Rb", "4i", 0.363, 0, 0.9086], ["Hf", "2a", 0, 0, 0], ["O", "4h", 0, 0.2184, 0.5], ["O", "4i", 0.1637, 0, 0.1646], ["H", "4i", 0.1712, 0, 0.4736]], "relaxed_in": "r²SCAN", "starting_structure": "a calculated one from the Alexandria database"}, "values": {"band_gap_eV": 5.49, "gap_type": "indirect", "valence_top_at": "near k = (0.81, 0, 0.17)", "conduction_bottom_at": "Γ", "least_direct_gap_eV": 5.59, "least_direct_gap_at": "Γ", "band_gap_with_spin_orbit_eV": 5.49, "least_direct_gap_with_spin_orbit_eV": 5.57}, "ground_state": {"method": "r²SCAN", "program": "dft", "energy_above_hull_meV_per_atom": 37, "band_gap_eV": 4.51, "band_gap_with_spin_orbit_eV": 4.51, "magnetic_order": "none"}, "run_times": {"this_property": ["HSE06 single point with band energies, 2 runs (9 atoms): 3 s (30 k-points, bands at 1 k-point) and 10 s (45 k-points, bands at 3 k-points) on 16 vCPUs.", "HSE06+SOC single point with band energies (9 atoms, 30 k-points, bands at 1 k-point): 39 s on 16 vCPUs (Intel Xeon).", "Together these used 14 vCPU-minutes."]}}